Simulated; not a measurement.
{"formula": "CrNi4Zn3", "space_group": "P4/mmm", "property": "magnetic moments under pressure", "method": {"name": "r²SCAN, from cells of slightly less and more volume with the shape and atoms relaxed, at 0 K", "program": "dft", "known_error": "In our tests of r²SCAN on three strongly magnetic metals, the net moment's fall with pressure was within 12% of the measured one in two of them, but three times too small in YFe₂, and in 29 crystals whose d ln m/d ln V was 1 or more, another meta-GGA found no magnetic order in half, and typically differed by a factor of two in the rest."}, "notes": ["The remaining notes are on the crystal's structure and ground state.", "r²SCAN puts the magnetic metals Cr, Fe and Co too low in energy beside many of their compounds, so one that has been made can seem unstable, most of all where that element is among its competing phases.", "r²SCAN can give a metal moments that are too large, or that the real one lacks, and can choose the wrong order."], "structure": {"cell": {"a": 2.623, "c": 13.508}, "sites": [["Cr", "1a", 0, 0, 0], ["Ni", "2h", 0.5, 0.5, 0.129], ["Ni", "2h", 0.5, 0.5, 0.3762], ["Zn", "1b", 0, 0, 0.5], ["Zn", "2g", 0, 0, 0.2534]], "relaxed_in": "r²SCAN", "starting_structure": "a calculated one from the Alexandria database"}, "values": {"log_moment_slope_with_log_volume": 1.48, "hydrostatic_bulk_modulus_GPa": 164}, "ground_state": {"method": "r²SCAN", "program": "dft", "energy_above_hull_meV_per_atom": 13, "magnetic_order": "antiferromagnetic"}, "notes_on_the_results": {"notes": ["With 2% less and more volume (steps of 0.02 in ln V), and the shape and atoms relaxed, in the same magnetic order, the pressure changes by +3.44 and −3.12 GPa, which is a bulk modulus of 164 GPa. Each 1% of volume changes a by 0.41% and c by 0.18%.", "The integral of the spin density's size, which is 0.42 μB per atom, changes by −3.05% when squeezed and by +2.89% when stretched, so d ln m/d ln V is 1.48."]}, "run_times": {"this_property": ["r²SCAN relaxation in a fixed cell, 7 runs (16 atoms, 484 k-points, spin-polarised): from 14 s (1 step) to 75 s (3 steps) on 16 vCPUs, summing to 4.5 min."]}}